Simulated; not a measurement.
{"formula": "Ca3UO6", "space_group": "R-3", "property": "Bader charges", "method": {"name": "r²SCAN, with Bader's analysis of the density", "program": "our DFT code", "known_error": "In our tests on over 100 crystals, our DFT code's and VASP's mean charges of an element differed by 0.01 e in the median, and by about 0.3 e at most, in perchlorates, where our DFT code's match a calculation with all the electrons."}, "notes": ["A Bader charge is not an oxidation state: in a salt it's usually smaller, and in an alloy it also counts how the atoms share the space.", "Our own script averages the atoms' charges, and gives any maximum of the density on a bond between two like atoms of a non-metal or metalloid to those atoms.", "The values leave out spin–orbit coupling.", "The remaining notes are on the crystal's structure and ground state.", "Where empty 5f levels set the gap, that in r²SCAN can be far narrower than a hybrid functional's, and we haven't tested it against measurement.", "With spin–orbit coupling a gap in r²SCAN is usually too narrow, so it needn't be nearer the real one than the gap without."], "structure": {"cell": {"a": 9.623, "c": 11.394}, "sites": [["Ca", "18f", 0.0385, 0.2673, 0.2109], ["U", "3a", 0, 0, 0], ["U", "3b", 0, 0, 0.5], ["O", "18f", 0.0261, 0.181, 0.8862], ["O", "18f", 0.0296, 0.1994, 0.4057]], "relaxed_in": "r²SCAN", "starting_structure": "a calculated one from the Materials Project"}, "values": {"mean_charges_e": {"Ca": 1.59, "U": 2.94, "O": -1.29}, "mean_basin_volumes_Å3": {"Ca": 12.4, "U": 14.3, "O": 16.8}}, "ground_state": {"method": "r²SCAN", "program": "our DFT code", "energy_above_hull_meV_per_atom": 0, "magnetic_order": "none"}, "run_times": {"this_property": ["Our DFT code, r²SCAN single point with Bader charges (20 atoms, 128 k-points): 27 s on 4 vCPUs (AMD EPYC)."]}}